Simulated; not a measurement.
{"formula": "CrRhPd2", "space_group": "P4/mmm", "property": "orbital make-up of the electronic states", "method": {"name": "r²SCAN, with Löwdin's projections of the states", "program": "our DFT code", "known_error": "In our tests on 61 crystals, our DFT code and VASP agreed within 0.05 eV on a centre and 1 point on a share nine times in ten, but another choice of orbitals often changes a share by 10 to 60% of itself, and typically moves a centre by 0.1 eV, or by 0.3 for an early metal's d and 0.7 for a metal's p."}, "notes": ["Our DFT code projects the states on free atoms' orbitals, made orthogonal by Löwdin's method, and our own script averages over energy, so counts and shares are approximate.", "A shell's centre is the mean energy of the middle 80% of its filled states, over all its element's atoms, and its marks are the means around their 10% and 90% points. Its count includes its share of the bonds, so a formally empty shell has one too.", "Energies are from the Fermi level, and states are counted down to −12 eV, or −17 for Cr 3d. A shell may have gaps between its marks, so its centre is a mean and needn't be a level. Weight in a distant band can pull a mark far out, and the centre too.", "Densities of states are of both spins, and are converged to about 5%, except beside narrow peaks and in dips. Those at the Fermi level are averaged over about 0.1 eV, so beside a steep edge they take in its tail.", "The rest of the states lies in shells that aren't named, such as most elements' outer s, or in no orbital, as between the atoms. Most metals' empty p shells aren't projected on, so their neighbours' counts and shares take in part of that weight.", "The remaining notes are on the crystal's structure and ground state.", "r²SCAN puts the magnetic metals Cr, Fe and Co too low in energy beside many of their compounds, so one that has been made can seem unstable, most of all where that element is among its competing phases.", "r²SCAN can give a metal moments that are too large, or that the real one lacks, and can choose the wrong order."], "structure": {"cell": {"a": 3.861, "c": 3.852}, "sites": [["Cr", "1a", 0, 0, 0], ["Rh", "1c", 0.5, 0.5, 0], ["Pd", "2e", 0, 0.5, 0.5]], "relaxed_in": "r²SCAN", "starting_structure": "a calculated one from the Alexandria database"}, "values": {"filled_shells": {"Cr 3d": {"electrons_per_atom": 4.8, "centre_eV": -2.06, "lower_mark_eV": -4.6, "upper_mark_eV": -0.4}, "Rh 4d": {"electrons_per_atom": 8.3, "centre_eV": -2.38, "lower_mark_eV": -4.8, "upper_mark_eV": -0.5}, "Pd 4d": {"electrons_per_atom": 9.2, "centre_eV": -3.25, "lower_mark_eV": -5.0, "upper_mark_eV": -1.0}}, "states_at_the_fermi_level_per_eV_per_atom": 1.24, "mean_states_per_eV_per_atom_in_ranges_from_the_fermi_level": {"−1.5 to 0 eV": 1.32, "−0.3 to 0 eV": 1.32, "0 to 0.3 eV": 1.13, "0 to 1.5 eV": 0.61}, "shares_at_the_fermi_level_percent": {"Pd 4d": 36, "Rh 4d": 35, "Cr 3d": 22, "the rest": 7}, "states_at_the_fermi_level_per_eV_per_atom_of_its_element": {"Cr 3d": 1.07, "Rh 4d": 1.73, "Pd 4d": 0.9}}, "ground_state": {"method": "r²SCAN", "program": "our DFT code", "energy_above_hull_meV_per_atom": 74, "magnetic_order": "antiferromagnetic"}, "notes_on_the_results": {"notes": ["Within 1.5 eV of the Fermi level the density of states, per eV and atom and averaged over about 0.1 eV, is highest (1.67) at −1.40 eV. Within 1.5 eV of the Fermi level it is lowest (0.24) at the upper end of that range."]}, "run_times": {"this_property": ["Our DFT code, r²SCAN single point with density of states (8 atoms, 9×9×9 k-mesh, 17×17×17 k-mesh for the density of states, spin-polarised): 16 s on 16 vCPUs (AMD EPYC)."]}}